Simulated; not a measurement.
{"formula": "Y3CuSiS7", "space_group": "P6_3", "property": "spin–orbit splittings at the band edges", "method": {"name": "r²SCAN with spin–orbit coupling", "program": "dft", "known_error": "In our tests on 11 semiconductors with no atom heavier than tellurium, r²SCAN's split-off energies were typically 5% under the measured ones (in Carrier and Wei, arXiv:cond-mat/0403409), while its gaps are usually too narrow, and its spin splittings have had only one test against measurement (Sakano et al., arXiv:1205.3005)."}, "notes": ["The bands, and so the gap, were made self-consistent with spin–orbit coupling, with no atom moved.", "Coordinates of k are in the reciprocal axes of the conventional cell.", "The remaining notes are on the crystal's structure and ground state.", "r²SCAN puts Cu's and Ag's filled d levels too high, so such a compound's gap is typically 0.6 to 1.1 eV too narrow, and can close."], "values": {"r²SCAN_gap_without_the_coupling_eV": 2.06, "r²SCAN_gap_with_the_coupling_eV": 2.04, "valence_top_at": "near k = (0, 0, 0.31)", "conduction_bottom_at": "K", "valence_spin_splitting_meV": 29, "conduction_spin_splitting_meV": 0}, "structure": {"cell": {"a": 9.889, "c": 5.702}, "sites": [["Y", "6c", 0.1285, 0.3573, 0], ["Cu", "2a", 0, 0, 0.4549], ["Si", "2b", "1/3", "2/3", 0.5889], ["S", "2b", "1/3", "2/3", 0.2207], ["S", "6c", 0.0936, 0.2564, 0.4714], ["S", "6c", 0.1074, 0.5839, 0.7375]], "relaxed_in": "r²SCAN", "starting_structure": "a calculated one from the Materials Project"}, "ground_state": {"method": "r²SCAN", "program": "dft", "energy_above_hull_meV_per_atom": 0, "magnetic_order": "none"}, "notes_on_the_results": {"notes": ["Without the coupling, neither edge is a threefold level that lies clear of the other bands, so no split-off energy is given.", "Spins at the valence edge: the band's two branches lie 29 meV apart, with their spins along [0 0 1]. The edge is a valley away from the k-points at which time reversal makes them meet, so it has no linear coefficient. Of such points the band comes nearest to the edge at A, 53 meV lower, near which its branches part by 2αk, with α of 0.52 eV Å along [0 0 1] and next to nothing across it.", "Spins at the conduction edge: the band's two branches lie within 1 meV of each other. The edge is a valley away from the k-points at which time reversal makes them meet, so it has no linear coefficient."]}, "run_times": {"this_property": ["r²SCAN+SOC single point with band energies (24 atoms, 36 k-points, with a search for the band edges over many further k-points): 7.0 min on 16 vCPUs (AMD EPYC)."]}}